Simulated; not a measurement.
{"material": "monolayer SnSe on Pt(111)", "family": "contacts to monolayer semiconductors", "design": {"channel": "SnSe", "contact": "Pt", "face": null}, "system": "monolayer SnSe on Pt(111)", "channel": "SnSe", "contact": "Pt", "contact_structure": "fcc", "contact_face": "(111)", "method": "One unstrained sheet on a slab of the contact, relaxed in r²SCAN+rVV10 by our DFT code, with 0.1 eV of Gaussian smearing, from a structure that the learned potential PET-MAD had chosen and relaxed. The free sheet's HSE06 band edges, with spin–orbit shifts from r²SCAN in VASP, are placed by the electrostatic potential at the sheet's innermost atoms. The values are the cells' weighted mean.", "check_against_measurements": {"summary": "Against published spectra of 18 monolayers on clean conductors (such as those of Bruix et al.), hole barriers were 0.20 eV off (root mean square, and 0.64 at worst), and the change from one channel to another 0.13 eV off, while three monolayer transistors' electron barriers (Xing et al. and Liu et al.) were 0.16 to 0.63 eV under the calculated ones. The change from one contact to another is much less sure: in those spectra it was 0.23 eV off, no better than predicting no change (0.20), and in devices, mostly of thicker flakes that were calculated as one sheet, it was 0.34 eV off against 0.42, a gain that rests on one laboratory's series, with only 5 of 14 large calculated changes measured at half their size or more. One more measured contact gave no result, as its relaxation didn't settle. A later comparison, with one spectrum each of MoSSe, WSSe, PtTe₂, phosphorene, arsenene and PbI₂ (such as that of Sakano et al.), was worse: their hole barriers were 0.38 eV off (0.73 for phosphorene), and a change of channel 0.41 eV, against 0.73 for predicting none. Beyond those, only the dichalcogenides of Mo and W, PtSe₂, InSe and GaSe were compared. The other properties, the metallic compounds and most of the other contacts weren't.", "properties": {"electron barrier": {"bar": "missed, with an error of 0.23 eV in a change of contact in spectra, against 0.20 for predicting no change, though it met the bar in devices and, over all the spectra, for a change of channel", "least_change_taken_as_resolved": "0.45 eV"}, "hole barrier": {"bar": "missed, with an error of 0.23 eV in a change of contact in spectra, against 0.20 for predicting no change, though it met the bar in devices and, over all the spectra, for a change of channel", "least_change_taken_as_resolved": "0.45 eV"}}, "failed": {"a barrier's change between two contacts, against spectra": "an error in a change of 0.23 eV, against a bar of 0.40 and 0.20 for predicting no change, though it beat that against devices"}}, "limits": "This is an ideal, clean and static contact to an undoped sheet, unlike a metal that is evaporated straight onto one. The free sheet's edges are moved rigidly, which leaves out the contact's screening of the gap and the mixing of their states. Barriers read from transistors can be far lower. Only pure Fe, Co and Ni have spin, and no charge density wave is looked for, though a contact's free top layer can relax into one. The sheet can shift one thin slab's work function by up to about 0.3 eV.", "caution": "Some of these results are doubtful; see the notes after them.", "definitions": "The electron barrier is the sheet's conduction edge less the Fermi level, and the hole barrier the Fermi level less its valence edge. The spacing is between the two facing planes of atoms. The work of separation parts the two without letting either relax.", "free_sheet": {"structure": "puckered", "lattice_A": [4.163, 4.5], "ionisation_energy_eV": 4.752, "electron_affinity_eV": 3.206}, "values": {"electron_barrier_eV": 0.84, "hole_barrier_eV": 0.705, "work_function_of_slab_underside_eV": 5.857, "vacuum_level_change_on_adding_sheet_eV": -1.627, "rigid_work_of_separation_J_per_m2": 1.894, "spacing_between_outer_planes_A": 2.314}, "cells": [{"contact_thickness": "4 planes", "contact_strains": [0.0175, -0.0257], "area_A2": 112.41, "weight": 0.5, "values": {"electron_barrier_eV": 0.865, "hole_barrier_eV": 0.681, "work_function_of_slab_underside_eV": 5.867, "vacuum_level_change_on_adding_sheet_eV": -1.614, "rigid_work_of_separation_J_per_m2": 1.833, "spacing_between_outer_planes_A": 2.322}, "largest_force_eV_per_A": 0.033, "structure_from_learned_potential": {"cell_A": [[4.163, 9.0, 0.0], [-8.326, 9.0, 0.0], [0.0, 0.0, 26.632]], "symbols": ["Sn", "Sn", "Se", "Se", "Sn", "Sn", "Se", "Se", "Sn", "Sn", "Se", "Se", "Sn", "Sn", "Se", "Se", "Sn", "Sn", "Se", "Se", "Sn", "Sn", "Se", "Se", "Pt", "Pt", "Pt", "Pt", "Pt", "Pt", "Pt", "Pt", "Pt", "Pt", "Pt", "Pt", "Pt", "Pt", "Pt", "Pt", "Pt", "Pt", "Pt", "Pt", "Pt", "Pt", "Pt", "Pt", "Pt", "Pt", "Pt", "Pt", "Pt", "Pt", "Pt", "Pt", "Pt", "Pt", "Pt", "Pt", "Pt", "Pt", "Pt", "Pt", "Pt", "Pt", "Pt", "Pt", "Pt", "Pt", "Pt", "Pt", "Pt", "Pt", "Pt", "Pt", "Pt", "Pt", "Pt", "Pt", "Pt", "Pt", "Pt", "Pt", "Pt", "Pt", "Pt", "Pt", "Pt", "Pt", "Pt", "Pt"], "positions_A": [[-3.685, 4.743, 16.173], [-1.755, 6.702, 19.594], [-3.864, 5.011, 19.013], [-1.603, 6.92, 16.936], [-4.036, 9.015, 16.086], [-1.861, 11.357, 19.133], [-3.767, 9.427, 18.766], [-1.86, 12.189, 16.477], [-3.859, 14.062, 16.263], [-1.802, 15.757, 19.632], [-3.937, 14.021, 19.205], [-1.928, 16.245, 16.989], [0.308, 0.164, 16.512], [2.342, 2.241, 19.245], [0.177, 0.457, 19.268], [2.115, 2.42, 16.506], [0.302, 4.744, 16.507], [2.35, 6.769, 19.436], [0.377, 4.8, 19.295], [2.322, 7.146, 16.633], [0.113, 8.95, 16.109], [2.321, 11.358, 19.313], [0.232, 9.634, 18.744], [2.545, 11.792, 16.557], [-4.68, 5.821, 13.957], [-5.648, 8.445, 13.932], [-6.616, 11.148, 13.97], [0.012, 0.008, 13.934], [-1.021, 2.654, 14.002], [-1.973, 5.302, 13.938], [-2.932, 7.899, 13.946], [-3.922, 10.584, 13.934], [-4.9, 13.234, 13.943], [0.717, 4.78, 13.934], [-0.25, 7.385, 13.904], [-1.23, 10.027, 14.014], [-2.187, 12.637, 13.973], [-3.182, 15.345, 13.953], [2.445, 6.896, 14.022], [1.49, 9.534, 13.92], [0.481, 12.153, 13.896], [-1.959, 14.295, 11.613], [-7.102, 7.942, 11.613], [0.245, 1.588, 11.613], [2.694, 8.471, 11.613], [1.714, 11.118, 11.613], [-3.428, 4.765, 11.613], [-4.408, 7.412, 11.613], [-5.388, 10.059, 11.613], [-6.367, 12.707, 11.613], [-0.735, 4.236, 11.613], [-1.714, 6.883, 11.613], [-2.694, 9.53, 11.613], [-3.673, 12.177, 11.613], [-4.653, 14.824, 11.613], [0.98, 6.353, 11.613], [0.0, 9.0, 11.613], [-0.98, 11.648, 11.613], [-3.428, 13.766, 9.321], [-4.408, 16.413, 9.321], [2.939, 10.059, 9.321], [1.224, 7.942, 9.321], [0.245, 10.589, 9.321], [-0.735, 13.236, 9.321], [-5.877, 6.883, 9.321], [-6.857, 9.53, 9.321], [0.49, 3.177, 9.321], [-2.204, 3.706, 9.321], [-3.184, 6.353, 9.321], [-4.163, 9.0, 9.321], [-5.143, 11.648, 9.321], [2.204, 5.294, 9.321], [-0.49, 5.824, 9.321], [-1.469, 8.471, 9.321], [-2.449, 11.118, 9.321], [-4.898, 13.236, 7.0], [2.449, 6.883, 7.0], [1.469, 9.53, 7.0], [-0.245, 7.412, 7.0], [-1.224, 10.059, 7.0], [-2.204, 12.707, 7.0], [-3.184, 15.354, 7.0], [0.0, 0.0, 7.0], [-0.98, 2.647, 7.0], [0.49, 12.177, 7.0], [-4.653, 5.824, 7.0], [-5.632, 8.471, 7.0], [-6.612, 11.118, 7.0], [0.735, 4.765, 7.0], [-1.959, 5.294, 7.0], [-2.939, 7.942, 7.0], [-3.918, 10.589, 7.0]]}, "structure_after_dft": {"cell_A": [[4.163, 9.0, 0.0], [-8.326, 9.0, 0.0], [0.0, 0.0, 26.632]], "symbols": ["Sn", "Sn", "Se", "Se", "Sn", "Sn", "Se", "Se", "Sn", "Sn", "Se", "Se", "Sn", "Sn", "Se", "Se", "Sn", "Sn", "Se", "Se", "Sn", "Sn", "Se", "Se", "Pt", "Pt", "Pt", "Pt", "Pt", "Pt", "Pt", "Pt", "Pt", "Pt", "Pt", "Pt", "Pt", "Pt", "Pt", "Pt", "Pt", "Pt", "Pt", "Pt", "Pt", "Pt", "Pt", "Pt", "Pt", "Pt", "Pt", "Pt", "Pt", "Pt", "Pt", "Pt", "Pt", "Pt", "Pt", "Pt", "Pt", "Pt", "Pt", "Pt", "Pt", "Pt", "Pt", "Pt", "Pt", "Pt", "Pt", "Pt", "Pt", "Pt", "Pt", "Pt", "Pt", "Pt", "Pt", "Pt", "Pt", "Pt", "Pt", "Pt", "Pt", "Pt", "Pt", "Pt", "Pt", "Pt", "Pt", "Pt"], "positions_A": [[-3.632, 4.718, 16.114], [-1.753, 6.652, 19.642], [-3.89, 5.014, 18.968], [-1.604, 6.912, 17.006], [-4.053, 8.988, 16.027], [-1.848, 11.366, 19.123], [-3.756, 9.455, 18.712], [-1.866, 12.293, 16.486], [-3.784, 14.205, 16.212], [-1.847, 15.675, 19.694], [-3.979, 13.978, 19.105], [-1.952, 16.293, 17.087], [0.302, 0.202, 16.532], [2.378, 2.188, 19.283], [0.156, 0.46, 19.272], [2.043, 2.413, 16.565], [0.313, 4.742, 16.522], [2.33, 6.763, 19.489], [0.367, 4.778, 19.312], [2.33, 7.11, 16.74], [0.128, 8.852, 16.073], [2.324, 11.386, 19.383], [0.235, 9.669, 18.664], [2.548, 11.819, 16.669], [-4.678, 5.825, 13.92], [-5.638, 8.476, 13.896], [-6.592, 11.176, 13.945], [0.022, 0.031, 13.945], [-1.01, 2.669, 13.966], [-1.964, 5.299, 13.908], [-2.924, 7.907, 13.905], [-3.911, 10.601, 13.916], [-4.883, 13.258, 13.955], [0.729, 4.782, 13.937], [-0.236, 7.394, 13.858], [-1.209, 10.027, 14.006], [-2.173, 12.625, 13.939], [-3.184, 15.382, 13.898], [2.446, 6.907, 13.955], [1.504, 9.544, 13.913], [0.495, 12.166, 13.858], [-1.959, 14.295, 11.597], [-7.102, 7.942, 11.597], [0.245, 1.588, 11.597], [2.694, 8.471, 11.597], [1.714, 11.118, 11.597], [-3.428, 4.765, 11.597], [-4.408, 7.412, 11.597], [-5.388, 10.059, 11.597], [-6.367, 12.707, 11.597], [-0.735, 4.236, 11.597], [-1.714, 6.883, 11.597], [-2.694, 9.53, 11.597], [-3.673, 12.177, 11.597], [-4.653, 14.824, 11.597], [0.98, 6.353, 11.597], [0.0, 9.0, 11.597], [-0.98, 11.648, 11.597], [-3.428, 13.766, 9.322], [-4.408, 16.413, 9.322], [2.939, 10.059, 9.322], [1.224, 7.942, 9.322], [0.245, 10.589, 9.322], [-0.735, 13.236, 9.322], [-5.877, 6.883, 9.322], [-6.857, 9.53, 9.322], [0.49, 3.177, 9.322], [-2.204, 3.706, 9.322], [-3.184, 6.353, 9.322], [-4.163, 9.0, 9.322], [-5.143, 11.648, 9.322], [2.204, 5.294, 9.322], [-0.49, 5.824, 9.322], [-1.469, 8.471, 9.322], [-2.449, 11.118, 9.322], [-4.898, 13.236, 7.021], [2.449, 6.883, 7.021], [1.469, 9.53, 7.021], [-0.245, 7.412, 7.021], [-1.224, 10.059, 7.021], [-2.204, 12.707, 7.021], [-3.184, 15.354, 7.021], [0.0, 0.0, 7.021], [-0.98, 2.647, 7.021], [0.49, 12.177, 7.021], [-4.653, 5.824, 7.021], [-5.632, 8.471, 7.021], [-6.612, 11.118, 7.021], [0.735, 4.765, 7.021], [-1.959, 5.294, 7.021], [-2.939, 7.942, 7.021], [-3.918, 10.589, 7.021]]}}, {"contact_thickness": "5 planes", "contact_strains": [0.0175, -0.0257], "area_A2": 112.41, "weight": 0.5, "values": {"electron_barrier_eV": 0.815, "hole_barrier_eV": 0.73, "work_function_of_slab_underside_eV": 5.846, "vacuum_level_change_on_adding_sheet_eV": -1.64, "rigid_work_of_separation_J_per_m2": 1.955, "spacing_between_outer_planes_A": 2.307}, "largest_force_eV_per_A": 0.026, "structure_from_learned_potential": {"cell_A": [[4.163, 9.0, 0.0], [-8.326, 9.0, 0.0], [0.0, 0.0, 28.94]], "symbols": ["Sn", "Sn", "Se", "Se", "Sn", "Sn", "Se", "Se", "Sn", "Sn", "Se", "Se", "Sn", "Sn", "Se", "Se", "Sn", "Sn", "Se", "Se", "Sn", "Sn", "Se", "Se", "Pt", "Pt", "Pt", "Pt", "Pt", "Pt", "Pt", "Pt", "Pt", "Pt", "Pt", "Pt", "Pt", "Pt", "Pt", "Pt", "Pt", "Pt", "Pt", "Pt", "Pt", "Pt", "Pt", "Pt", "Pt", "Pt", "Pt", "Pt", "Pt", "Pt", "Pt", "Pt", "Pt", "Pt", "Pt", "Pt", "Pt", "Pt", "Pt", "Pt", "Pt", "Pt", "Pt", "Pt", "Pt", "Pt", "Pt", "Pt", "Pt", "Pt", "Pt", "Pt", "Pt", "Pt", "Pt", "Pt", "Pt", "Pt", "Pt", "Pt", "Pt", "Pt", "Pt", "Pt", "Pt", "Pt", "Pt", "Pt", "Pt", "Pt", "Pt", "Pt", "Pt", "Pt", "Pt", "Pt", "Pt", "Pt", "Pt", "Pt", "Pt", "Pt", "Pt", "Pt", "Pt"], "positions_A": [[-9.676, 17.49, 18.39], [-7.495, 19.83, 21.441], [-9.397, 17.901, 21.071], [-7.49, 20.662, 18.784], [-9.486, 22.536, 18.565], [-7.434, 24.226, 21.94], [-9.566, 22.492, 21.512], [-7.562, 24.718, 19.299], [-9.489, 26.638, 18.819], [-7.457, 28.712, 21.551], [-9.619, 26.929, 21.577], [-7.68, 28.883, 18.809], [-5.331, 13.224, 18.812], [-3.282, 15.238, 21.74], [-5.253, 13.268, 21.602], [-3.31, 15.614, 18.936], [-5.52, 17.421, 18.412], [-3.311, 19.832, 21.616], [-5.399, 18.108, 21.046], [-3.082, 20.263, 18.862], [-5.153, 22.211, 18.474], [-3.225, 24.172, 21.898], [-5.331, 22.482, 21.317], [-3.068, 24.386, 19.24], [-4.65, 5.816, 16.258], [-5.621, 8.479, 16.242], [-6.653, 11.124, 16.309], [0.022, 0.004, 16.227], [-0.987, 2.623, 16.201], [-1.986, 5.294, 16.263], [-2.955, 7.916, 16.238], [-3.922, 10.619, 16.276], [-4.916, 13.25, 16.24], [0.721, 4.772, 16.246], [-0.238, 7.371, 16.254], [-1.227, 10.055, 16.239], [-2.206, 12.704, 16.249], [-3.188, 15.367, 16.327], [2.443, 6.855, 16.209], [1.465, 9.498, 16.318], [0.509, 12.107, 16.28], [-1.959, 14.295, 13.913], [-7.102, 7.942, 13.913], [0.245, 1.588, 13.913], [2.694, 8.471, 13.913], [1.714, 11.118, 13.913], [-3.428, 4.765, 13.913], [-4.408, 7.412, 13.913], [-5.388, 10.059, 13.913], [-6.367, 12.707, 13.913], [-0.735, 4.236, 13.913], [-1.714, 6.883, 13.913], [-2.694, 9.53, 13.913], [-3.673, 12.177, 13.913], [-4.653, 14.824, 13.913], [0.98, 6.353, 13.913], [0.0, 9.0, 13.913], [-0.98, 11.648, 13.913], [-3.428, 13.766, 11.613], [-4.408, 16.413, 11.613], [2.939, 10.059, 11.613], [1.224, 7.942, 11.613], [0.245, 10.589, 11.613], [-0.735, 13.236, 11.613], [-5.877, 6.883, 11.613], [-6.857, 9.53, 11.613], [0.49, 3.177, 11.613], [-2.204, 3.706, 11.613], [-3.184, 6.353, 11.613], [-4.163, 9.0, 11.613], [-5.143, 11.648, 11.613], [2.204, 5.294, 11.613], [-0.49, 5.824, 11.613], [-1.469, 8.471, 11.613], [-2.449, 11.118, 11.613], [-4.898, 13.236, 9.325], [2.449, 6.883, 9.325], [1.469, 9.53, 9.325], [-0.245, 7.412, 9.325], [-1.224, 10.059, 9.325], [-2.204, 12.707, 9.325], [-3.184, 15.354, 9.325], [0.0, 0.0, 9.325], [-0.98, 2.647, 9.325], [0.49, 12.177, 9.325], [-4.653, 5.824, 9.325], [-5.632, 8.471, 9.325], [-6.612, 11.118, 9.325], [0.735, 4.765, 9.325], [-1.959, 5.294, 9.325], [-2.939, 7.942, 9.325], [-3.918, 10.589, 9.325], [-6.367, 12.707, 7.0], [0.98, 6.353, 7.0], [0.0, 9.0, 7.0], [-1.714, 6.883, 7.0], [-2.694, 9.53, 7.0], [-3.673, 12.177, 7.0], [-4.653, 14.824, 7.0], [2.694, 8.471, 7.0], [1.714, 11.118, 7.0], [-0.98, 11.648, 7.0], [-1.959, 14.295, 7.0], [-7.102, 7.942, 7.0], [0.245, 1.588, 7.0], [-0.735, 4.236, 7.0], [-3.428, 4.765, 7.0], [-4.408, 7.412, 7.0], [-5.388, 10.059, 7.0]]}, "structure_after_dft": {"cell_A": [[4.163, 9.0, 0.0], [-8.326, 9.0, 0.0], [0.0, 0.0, 28.94]], "symbols": ["Sn", "Sn", "Se", "Se", "Sn", "Sn", "Se", "Se", "Sn", "Sn", "Se", "Se", "Sn", "Sn", "Se", "Se", "Sn", "Sn", "Se", "Se", "Sn", "Sn", "Se", "Se", "Pt", "Pt", "Pt", "Pt", "Pt", "Pt", "Pt", "Pt", "Pt", "Pt", "Pt", "Pt", "Pt", "Pt", "Pt", "Pt", "Pt", "Pt", "Pt", "Pt", "Pt", "Pt", "Pt", "Pt", "Pt", "Pt", "Pt", "Pt", "Pt", "Pt", "Pt", "Pt", "Pt", "Pt", "Pt", "Pt", "Pt", "Pt", "Pt", "Pt", "Pt", "Pt", "Pt", "Pt", "Pt", "Pt", "Pt", "Pt", "Pt", "Pt", "Pt", "Pt", "Pt", "Pt", "Pt", "Pt", "Pt", "Pt", "Pt", "Pt", "Pt", "Pt", "Pt", "Pt", "Pt", "Pt", "Pt", "Pt", "Pt", "Pt", "Pt", "Pt", "Pt", "Pt", "Pt", "Pt", "Pt", "Pt", "Pt", "Pt", "Pt", "Pt", "Pt", "Pt", "Pt"], "positions_A": [[-9.683, 17.472, 18.308], [-7.462, 19.834, 21.392], [-9.368, 17.913, 20.98], [-7.49, 20.768, 18.756], [-9.412, 22.672, 18.496], [-7.467, 24.124, 21.979], [-9.604, 22.436, 21.395], [-7.558, 24.746, 19.379], [-9.461, 26.64, 18.817], [-7.403, 28.636, 21.554], [-9.624, 26.915, 21.552], [-7.761, 28.866, 18.829], [-5.316, 13.239, 18.808], [-3.289, 15.222, 21.759], [-5.239, 13.226, 21.609], [-3.284, 15.577, 18.995], [-5.509, 17.335, 18.356], [-3.285, 19.852, 21.653], [-5.375, 18.139, 20.945], [-3.055, 20.295, 18.93], [-5.08, 22.188, 18.392], [-3.202, 24.083, 21.942], [-5.34, 22.455, 21.234], [-3.046, 24.367, 19.314], [-4.646, 5.855, 16.197], [-5.608, 8.512, 16.239], [-6.638, 11.15, 16.27], [0.042, 0.021, 16.21], [-0.973, 2.637, 16.155], [-1.978, 5.302, 16.221], [-2.938, 7.954, 16.194], [-3.893, 10.645, 16.243], [-4.898, 13.257, 16.229], [0.737, 4.771, 16.216], [-0.223, 7.377, 16.206], [-1.207, 10.078, 16.211], [-2.185, 12.73, 16.246], [-3.178, 15.386, 16.261], [2.466, 6.865, 16.161], [1.49, 9.494, 16.302], [0.53, 12.106, 16.23], [-1.959, 14.295, 13.885], [-7.102, 7.942, 13.885], [0.245, 1.588, 13.885], [2.694, 8.471, 13.885], [1.714, 11.118, 13.885], [-3.428, 4.765, 13.885], [-4.408, 7.412, 13.885], [-5.388, 10.059, 13.885], [-6.367, 12.707, 13.885], [-0.735, 4.236, 13.885], [-1.714, 6.883, 13.885], [-2.694, 9.53, 13.885], [-3.673, 12.177, 13.885], [-4.653, 14.824, 13.885], [0.98, 6.353, 13.885], [0.0, 9.0, 13.885], [-0.98, 11.648, 13.885], [-3.428, 13.766, 11.613], [-4.408, 16.413, 11.613], [2.939, 10.059, 11.613], [1.224, 7.942, 11.613], [0.245, 10.589, 11.613], [-0.735, 13.236, 11.613], [-5.877, 6.883, 11.613], [-6.857, 9.53, 11.613], [0.49, 3.177, 11.613], [-2.204, 3.706, 11.613], [-3.184, 6.353, 11.613], [-4.163, 9.0, 11.613], [-5.143, 11.648, 11.613], [2.204, 5.294, 11.613], [-0.49, 5.824, 11.613], [-1.469, 8.471, 11.613], [-2.449, 11.118, 11.613], [-4.898, 13.236, 9.346], [2.449, 6.883, 9.346], [1.469, 9.53, 9.346], [-0.245, 7.412, 9.346], [-1.224, 10.059, 9.346], [-2.204, 12.707, 9.346], [-3.184, 15.354, 9.346], [0.0, 0.0, 9.346], [-0.98, 2.647, 9.346], [0.49, 12.177, 9.346], [-4.653, 5.824, 9.346], [-5.632, 8.471, 9.346], [-6.612, 11.118, 9.346], [0.735, 4.765, 9.346], [-1.959, 5.294, 9.346], [-2.939, 7.942, 9.346], [-3.918, 10.589, 9.346], [-6.367, 12.707, 7.045], [0.98, 6.353, 7.045], [0.0, 9.0, 7.045], [-1.714, 6.883, 7.045], [-2.694, 9.53, 7.045], [-3.673, 12.177, 7.045], [-4.653, 14.824, 7.045], [2.694, 8.471, 7.045], [1.714, 11.118, 7.045], [-0.98, 11.648, 7.045], [-1.959, 14.295, 7.045], [-7.102, 7.942, 7.045], [0.245, 1.588, 7.045], [-0.735, 4.236, 7.045], [-3.428, 4.765, 7.045], [-4.408, 7.412, 7.045], [-5.388, 10.059, 7.045]]}}], "notes_on_the_results": {"notes": ["in the first cell, the atoms of the sheet's lowest plane lie from 2.10 to 2.61 Å over the contact's top plane, and the barriers are means over places that differ by up to 0.17 eV", "in the second cell, the atoms of the sheet's lowest plane lie from 2.08 to 2.59 Å over the contact's top plane, and the barriers are means over places that differ by up to 0.17 eV", "a bond in the sheet has changed by over 10%, so the barriers only say where the free sheet's edges would lie"]}, "run_times": ["starting structure from the learned potential PET-MAD, 2 runs (92 to 109 atoms): 97 to 115 s each on 16 vCPUs (AMD EPYC).", "r²SCAN+rVV10 relaxation in our DFT code (92 atoms): 2,560 s on 16 vCPUs (AMD EPYC).", "r²SCAN+rVV10 single point in our DFT code, 2 runs (92 to 109 atoms): 209 to 554 s each on 60 vCPUs (AMD EPYC, Intel Xeon).", "r²SCAN+rVV10 single points on the whole and its two parts in our DFT code (92 atoms): 807 s on 16 vCPUs (Intel Xeon).", "r²SCAN+rVV10 relaxation in our DFT code (109 atoms): 634 s on 60 vCPUs (AMD EPYC).", "r²SCAN+rVV10 single points on the whole and its two parts in our DFT code (109 atoms): 535 s on 60 vCPUs (Intel Xeon)."]}